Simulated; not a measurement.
{"formula": "Ga2AlTe3", "space_group": "C2/m", "property": "refractive index and optical absorption", "method": {"name": "r²SCAN+rVV10 by independent particles, moved to HSE06's gap, without excitons, local fields, phonons or spin–orbit coupling", "program": "dft", "known_error": "In our tests on 54 crystals with direct gaps over 1.2 eV, it missed the refractive index measured below the gap by 3% on average, while Abbe numbers were about a quarter too high, and absorption near the edge was often only half the measured."}, "notes": ["Local fields would lower the index and the absorption most for light polarised perpendicular to its layers. In our tests on four layered semiconductors, that index less the one within the layers was 0.2 to 0.6 too high, so a large birefringence may be half the real one, and a small one many times too small or of the wrong sign. If p, d or f levels of Te form a band edge, spin–orbit coupling mixes them, which can shrink the spread between polarisations.", "The onsets share the error of HSE06's gap. In our tests on 150 semiconductors to which it gave 1 to 4 eV, HSE06 missed the measured gap by 0.3 eV on average, and was up to about 1 eV too narrow in ionic ones.", "Coordinates of k are in the reciprocal axes of the conventional cell.", "The remaining notes are on the crystal's structure and ground state.", "The gap in r²SCAN+rVV10 is typically 20 to 30% too narrow, by our tests."], "caution": "Some of these results are doubtful; see the notes after them.", "values": {"refractive_index_at_long_wavelengths": 2.91, "electronic_permittivity": 8.45, "refractive_index_at_589_nm": 3.33, "refractive_index_at_589_nm_by_polarisation": {"along b": 3.29, "perpendicular to the ab plane": 3.31, "along a": 3.39}, "birefringence_at_long_wavelengths": 0.067, "birefringence_at_589_nm": 0.095, "abbe_number": null, "onset_of_direct_absorption_at_1_per_μm_eV": 1.97, "onset_above_band_gap_eV": 0.33, "onset_of_direct_absorption_at_10_per_μm_eV": 2.77, "direct_absorption_at_589_nm_per_μm": 1.5, "efficiency_of_an_ideal_solar_cell_0.5_μm_thick_by_direct_absorption_percent": 22.6}, "structure": {"cell": {"a": 17.677, "b": 4.084, "c": 10.559, "beta": 104.22}, "sites": [["Ga", "4i", 0.1392, 0, 0.4196], ["Ga", "4i", 0.2412, 0, 0.3027], ["Al", "4i", 0.4349, 0, 0.9146], ["Te", "4i", 0.1576, 0, 0.0552], ["Te", "4i", 0.1597, 0, 0.6764], ["Te", "4i", 0.4568, 0, 0.6706]], "relaxed_in": "r²SCAN+rVV10", "starting_structure": "a calculated one from the Open Quantum Materials Database"}, "ground_state": {"method": "r²SCAN+rVV10", "program": "dft", "energy_above_hull_meV_per_atom": 11, "magnetic_order": "none"}, "notes_on_the_results": {"notes": ["Every transition is moved up by 0.37 eV, which makes the least direct gap 1.64 eV, as in HSE06. That is also its band gap.", "The transition across r²SCAN+rVV10's least direct gap, at the zone-boundary point k = (1, 0, −0.5), is allowed: its Kane energy 2|p|²/m is 1.75 eV, as a mean over polarisations.", "Direct absorption that is under 1 per μm, but can still matter in a thick piece, begins at the least direct gap of 1.64 eV.", "Some polarisation reaches 1 per μm at 1.65 eV, and at 2.41 eV all of them do, a spread of 0.76 eV. The first polarisation lies at 10° from a and the last nearly perpendicular to the ab plane, 84° apart.", "Up to 9 eV, the mean ε₂, smoothed by 0.1 eV, has a peak of 17 at 4.7 eV.", "Light of 589 nm lies above the direct gap, so the index there is the real part of a complex one, which we haven't tested and which can change fast with the wavelength. The mean index rises by 0.3195 from 656 to 486 nm, for an Abbe number of 7.3, which doesn't count, since the crystal absorbs at or near those wavelengths.", "Sunlight (AM1.5G) offers 24.5 mA/cm² above the band gap of 1.64 eV, of which a film 500 nm thick on a mirror, with no reflection at its front, absorbs 18.5. With only the radiative loss of a perfect absorber with that gap, a film's efficiency would be 22.6%.", "Spin–orbit coupling, which is left out, narrows the least direct gap by 0.07 eV, and may move the onsets by as much.", "The remaining notes are on the crystal's structure and ground state.", "The crystal lies 11 meV per atom above another structure of this formula, one from OQMD in space group C2/m too but with its atoms arranged differently."]}, "run_times": {"this_property": ["HSE06 single point with band energies (12 atoms, 60 k-points, bands at 5 k-points): 26 s on 32 vCPUs (AMD EPYC).", "r²SCAN+rVV10 single point with independent-particle optics (12 atoms, 60 k-points, 142 bands, k·p interpolation between the k-points): 74 s on 4 vCPUs (AMD EPYC).", "r²SCAN+rVV10 single point with independent-particle optics (12 atoms, 60 k-points, 1 k-point for the optics, 20 empty bands): 40 s on 4 vCPUs (AMD EPYC).", "Together these used 21 vCPU-minutes."]}}